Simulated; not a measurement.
{"property": "the formation energy and dipole of a step, from a vicinal face", "crystal": "MoSi₂, in the C11b structure", "terrace": "(110)", "step": "the step along [1-11]", "vicinal_face": "(3 2 -1)", "PBEsol_sizes_ang": {"terraces' width": 9.77, "step's period": 4.52, "step's height": 2.26}, "series": ["The step along [1-11] on MoSi₂(110), by the terraces' width", "The step along [1-11] between (110) terraces, on the (3 2 -1) faces of C11b crystals, by the crystal"], "method": "Plane-wave PAW DFT in VASP 6.6.1, in r²SCAN+rVV10, PBEsol, RPBE and LDA, with the datasets Si and Mo_pv (made for PBE), a cutoff of 400 eV and 0.3 eV of first-order Methfessel–Paxton smearing, from which the energies are extrapolated to none. In rVV10, b is 11.95. PBEsol relaxed the atoms, keeping their symmetry, until no force passed 0.009 eV/Å, with rough real-space projectors and 18 k-points in the whole zone. Each method's energy is a single point on that structure, stretched to the method's own bulk lattice, on 83 k-points in PBEsol and as dense a mesh in the others. Each slab's energy includes a small correction for the truncation of its Ewald sum. The runs have no spin. There is no spin–orbit, zero-point or thermal term. No reconstruction was tried, though some real faces and edges have one.", "definitions": "A vicinal face is a regular staircase of terraces and steps, each one layer high. The step's energy is the face's energy less that of its terraces, for each period or length of step, so it includes the steps' interaction at this spacing. The terraces' part is read from a straight line through the energies of relaxed flat slabs of 4 to 12 layers, whose single points have 625 k-points, at as many Mo atoms for the area projected on the terrace. That fit, and the mean that gives the terrace's work function, weight the thicker slabs more. The edge can end at different rows of atoms, and 3 such endings are given, from the lowest in PBEsol up. No edge with partly filled rows or swapped atoms was tried. An edge with more or less Si has an energy that depends on the chemical potentials. It's given midway between the limits that the pure elements set at 0 K, and at each limit, though other compounds may narrow that range. The dipole is the fall in the work function from the flat terrace's, times the face's area for each period of step and the vacuum's permittivity, and is positive with its positive end outward. Each slab was cut from the bulk crystal with a centre of inversion, so that its two faces are alike, and no atom is held. Lengths are in Å, and atoms are listed from the outermost in. Neighbours are those within 3.13 Å as cut. An atom's move and the mean change in its distances to them are from the slab as cut. Its d centre is the mean energy of its filled d states, relative to the Fermi level.", "known_errors": "This method missed our check against 13 measured step energies, some of which are free energies at high temperature. r²SCAN+rVV10's median error was 17% (PBEsol 11%, LDA 14%, RPBE 41%), within our mark of 20%, but only 61% of clearly different pairs came in the right order, where we asked for 80%. Its eight values on Cu, Ag, Pt and Pb were all within 20%, and two on TiN(100) within 31%. On Nb(110) it was five times the measured value, whose surface probably held oxygen. Its dipoles were 28% under the measured one on Cu(111), and 76% under on Pt(111). In PBEsol tests, steps' energies on Cu(111), Cu(100), Ru(0001), Mo(110) and Ir(111) stayed within ±1.5% in slabs 16 to 24 Å thick. Al's were up to 17% higher at 18 Å than at 24 Å with a denser k-mesh and wider smearing, and their dipoles were up to 3.5 times as large, or of the other sign. From 24 to 36 Å, four of Al's then stayed within ±3%, though their dipoles still moved by 10 to 28%. One on Ir(110) varied by ±9% from 18 to 30 Å, one on Pb(100) by ±10% from 18 to 24 Å, and one on Pb(111) by ±13% from 18 to 36 Å. On wide terraces of Cu and Ag, a k-mesh 1.7 times as dense each way moved them by 1 to 3%. Relaxing in each method moved those on Cu, Ru, Mo and TiN(100) by at most 0.5%. None of 13 steps found a lower structure when shaken in a cell twice as long.", "endings": [{"ending": "the first, in which the atom with fewest neighbours is Si, with 5, and each period has no excess of either element", "step_energy_meV_per_period": {"r²SCAN+rVV10": 501, "PBEsol": 550, "RPBE": 392, "LDA": 555}, "step_energy_meV_per_ang": {"r²SCAN+rVV10": 110.9, "PBEsol": 121.8, "RPBE": 85.9, "LDA": 123.4}, "agreement": "The methods agree on its sign, and their range is 33% of their mean.", "changes_in_PBEsol's_energy_per_period_in_numerical_checks": {"a slab about 13 Å thick in place of 18": "-1 meV (0%)", "a k-mesh about 1.25 times as coarse each way": "+0 meV (0%)", "the two flat slabs of the nearest thicknesses in place of the line through all": "-7 meV (1%)"}, "trial_with_spin": "In r²SCAN+rVV10, on the relaxation's k-mesh and begun with 1 μB on each transition-metal atom, the thinner slab kept no moment over 0.05 μB.", "vicinal_face's_surface_energy_J_per_m2": {"r²SCAN+rVV10": 2.684, "PBEsol": 2.575, "RPBE": 2.103, "LDA": 2.638}, "vicinal_face's_work_function_eV": {"r²SCAN+rVV10": 4.36, "PBEsol": 4.36, "RPBE": 4.18, "LDA": 4.54}, "step_dipole_debye_per_period": {"r²SCAN+rVV10": -0.214, "PBEsol": -0.143, "RPBE": -0.188, "LDA": -0.13}, "change_in_PBEsol's_dipole_on_the_thinner_slab": "-0.001 debye (1%)", "in_PBEsol": {"missing_neighbours_per_period_beyond_the_terraces'": 4.0, "fall_in_the_step's_energy_by_relaxation_meV_per_period": 104, "slab": {"face": "(3 2 -1)", "atoms": {"Si": 40, "Mo": 20}, "thickness_in_the_terrace's_layers": 8.0, "cell_ang": [[4.515, 0.0, 0.0], [1.123, 10.029, 0.0], [0.0, 0.0, 29.3]], "upper_face's_atoms_that_lack_neighbours": ["Si at 2.20 7.18 23.21; 5 neighbours; moved by -0.05 -0.18 -0.09; bonds -2.8%", "Mo at 4.45 6.07 22.89; 7 neighbours; moved by -0.06 -0.02 -0.11; bonds -2.2%; d centre -2.29 eV", "Si at 2.25 4.76 22.66; 8 neighbours; moved by -0.01 -0.07 -0.05; bonds -1.3%", "Si at 4.48 3.59 22.38; 8 neighbours; moved by -0.04 +0.03 -0.03; bonds -0.6%", "Mo at 2.25 2.30 22.01; 8 neighbours; moved by -0.01 +0.01 -0.11; bonds -1.3%; d centre -2.41 eV", "Si at 4.54 1.02 21.81; 8 neighbours; moved by +0.02 +0.00 -0.02; bonds +0.0%", "Si at 3.34 9.80 21.53; 8 neighbours; moved by -0.04 +0.02 +0.00; bonds -0.1%", "Mo at 1.13 8.50 21.23; 9 neighbours; moved by +0.01 -0.01 -0.01; bonds -0.3%; d centre -2.61 eV"]}}}, {"ending": "the second, in which the atom with fewest neighbours is Si, with 5, and each period has 1 more Si atom than the crystal and its terraces would have", "step_energy_meV_per_period": {"r²SCAN+rVV10": 884, "PBEsol": 779, "RPBE": 719, "LDA": 790}, "step_energy_meV_per_ang": {"r²SCAN+rVV10": 195.8, "PBEsol": 172.5, "RPBE": 157.6, "LDA": 175.6}, "agreement": "The methods agree on its sign, and their range is 21% of their mean.", "step_energy_at_the_Mo-rich_limit_meV_per_period": {"r²SCAN+rVV10": 1251, "PBEsol": 1231, "RPBE": 1068, "LDA": 1226}, "step_energy_at_the_Si-rich_limit_meV_per_period": {"r²SCAN+rVV10": 517, "PBEsol": 327, "RPBE": 370, "LDA": 354}, "changes_in_PBEsol's_energy_per_period_in_numerical_checks": {"a slab about 13 Å thick in place of 18": "+14 meV (2%)", "a k-mesh about 1.25 times as coarse each way": "+0 meV (0%)", "the two flat slabs of the nearest thicknesses in place of the line through all": "-6 meV (1%)"}, "trial_with_spin": "In r²SCAN+rVV10, on the relaxation's k-mesh and begun with 1 μB on each transition-metal atom, the thinner slab kept no moment over 0.05 μB.", "vicinal_face's_surface_energy_J_per_m2": {"r²SCAN+rVV10": 2.819, "PBEsol": 2.656, "RPBE": 2.216, "LDA": 2.722}, "vicinal_face's_work_function_eV": {"r²SCAN+rVV10": 4.78, "PBEsol": 4.72, "RPBE": 4.56, "LDA": 4.88}, "step_dipole_debye_per_period": {"r²SCAN+rVV10": -0.724, "PBEsol": -0.578, "RPBE": -0.658, "LDA": -0.542}, "change_in_PBEsol's_dipole_on_the_thinner_slab": "-0.006 debye (1%)", "in_PBEsol": {"missing_neighbours_per_period_beyond_the_terraces'": 4.0, "fall_in_the_step's_energy_by_relaxation_meV_per_period": 103, "slab": {"face": "(3 2 -1)", "atoms": {"Si": 40, "Mo": 19}, "thickness_in_the_terrace's_layers": 7.6, "cell_ang": [[4.515, 0.0, 0.0], [1.123, 10.029, 0.0], [0.0, 0.0, 29.0]], "upper_face's_atoms_that_lack_neighbours": ["Si at 3.47 6.66 23.11; 5 neighbours; moved by +0.08 -0.07 +0.10; bonds +0.6%", "Si at 1.09 5.46 22.66; 7 neighbours; moved by -0.04 +0.00 -0.05; bonds -0.3%", "Mo at 3.36 4.18 22.29; 8 neighbours; moved by -0.02 -0.01 -0.12; bonds -1.1%; d centre -2.37 eV", "Si at 1.13 2.90 22.05; 8 neighbours; moved by +0.00 -0.02 -0.07; bonds -0.5%", "Si at 3.36 1.67 21.78; 8 neighbours; moved by -0.02 +0.02 -0.05; bonds -0.4%", "Mo at 1.13 0.41 21.42; 8 neighbours; moved by +0.00 +0.02 -0.11; bonds -1.4%; d centre -2.33 eV", "Si at 4.53 9.14 21.24; 8 neighbours; moved by +0.02 +0.00 -0.01; bonds -0.2%", "Si at 2.25 7.91 21.14; 9 neighbours; moved by -0.01 +0.04 +0.19; bonds +1.6%"]}}}, {"ending": "the third, in which the atom with fewest neighbours is Mo, with 5, and each period has 1 fewer Si atom than the crystal and its terraces would have", "step_energy_meV_per_period": {"r²SCAN+rVV10": 1560, "PBEsol": 1664, "RPBE": 1332, "LDA": 1708}, "step_energy_meV_per_ang": {"r²SCAN+rVV10": 345.6, "PBEsol": 368.6, "RPBE": 292.1, "LDA": 379.7}, "agreement": "The methods agree on its sign, and their range is 24% of their mean.", "step_energy_at_the_Mo-rich_limit_meV_per_period": {"r²SCAN+rVV10": 1193, "PBEsol": 1212, "RPBE": 983, "LDA": 1272}, "step_energy_at_the_Si-rich_limit_meV_per_period": {"r²SCAN+rVV10": 1927, "PBEsol": 2117, "RPBE": 1682, "LDA": 2144}, "changes_in_PBEsol's_energy_per_period_in_numerical_checks": {"a slab about 13 Å thick in place of 18": "+14 meV (1%)", "a k-mesh about 1.25 times as coarse each way": "+0 meV (0%)", "the two flat slabs of the nearest thicknesses in place of the line through all": "-5 meV (0%)"}, "trial_with_spin": "In r²SCAN+rVV10, on the relaxation's k-mesh and begun with 1 μB on each transition-metal atom, the thinner slab kept no moment over 0.05 μB.", "vicinal_face's_surface_energy_J_per_m2": {"r²SCAN+rVV10": 3.058, "PBEsol": 2.969, "RPBE": 2.429, "LDA": 3.049}, "vicinal_face's_work_function_eV": {"r²SCAN+rVV10": 3.84, "PBEsol": 3.89, "RPBE": 3.67, "LDA": 4.1}, "step_dipole_debye_per_period": {"r²SCAN+rVV10": 0.414, "PBEsol": 0.423, "RPBE": 0.43, "LDA": 0.385}, "change_in_PBEsol's_dipole_on_the_thinner_slab": "-0.015 debye (4%)", "in_PBEsol": {"missing_neighbours_per_period_beyond_the_terraces'": 4.0, "fall_in_the_step's_energy_by_relaxation_meV_per_period": 194, "slab": {"face": "(3 2 -1)", "atoms": {"Mo": 21, "Si": 40}, "thickness_in_the_terrace's_layers": 8.4, "cell_ang": [[4.515, 0.0, 0.0], [1.123, 10.029, 0.0], [0.0, 0.0, 29.6]], "upper_face's_atoms_that_lack_neighbours": ["Mo at 1.11 7.94 23.45; 5 neighbours; moved by -0.01 -0.06 -0.14; bonds -4.0%; d centre -1.94 eV", "Si at 3.38 6.79 23.24; 7 neighbours; moved by +0.00 +0.06 -0.06; bonds -0.7%", "Si at 1.11 5.49 22.93; 8 neighbours; moved by -0.01 +0.03 -0.08; bonds -0.5%", "Mo at 3.38 4.23 22.61; 8 neighbours; moved by +0.00 +0.04 -0.10; bonds -0.6%; d centre -2.31 eV", "Si at 1.15 2.89 22.39; 8 neighbours; moved by +0.02 -0.03 -0.03; bonds +0.0%", "Si at 3.35 1.67 22.14; 8 neighbours; moved by -0.03 +0.02 +0.01; bonds +0.0%", "Mo at 1.12 0.38 21.78; 8 neighbours; moved by +0.00 +0.00 -0.05; bonds -0.9%; d centre -2.35 eV", "Si at 4.48 9.13 21.62; 9 neighbours; moved by -0.03 -0.01 +0.08; bonds +0.1%"]}}}], "terrace's_surface_energy_J_per_m2": {"r²SCAN+rVV10": 2.573, "PBEsol": 2.443, "RPBE": 2.019, "LDA": 2.504}, "terrace's_work_function_eV": {"r²SCAN+rVV10": 4.18, "PBEsol": 4.24, "RPBE": 4.02, "LDA": 4.43}, "crystal's_formation_energy_eV_per_formula_unit": {"r²SCAN+rVV10": -1.47, "PBEsol": -1.81, "RPBE": -1.4, "LDA": -1.74}, "bulk_lattices_ang": {"r²SCAN+rVV10": {"a": 3.199, "c": 7.813}, "PBEsol": {"a": 3.191, "c": 7.822}, "RPBE": {"a": 3.229, "c": 7.898}, "LDA": {"a": 3.18, "c": 7.794}}, "run_times": ["r²SCAN+rVV10 fit of a bulk lattice, in VASP, 3 runs (1 to 3 atoms): 108 to 1,175 s each on 16 vCPUs (AMD EPYC, Intel Xeon).", "PBEsol fit of a bulk lattice, in VASP, 3 runs (1 to 3 atoms): 34 to 464 s each on 16 vCPUs (AMD EPYC).", "RPBE fit of a bulk lattice, in VASP, 3 runs (1 to 3 atoms): 27 to 415 s each on 16 vCPUs (AMD EPYC, Intel Xeon).", "LDA fit of a bulk lattice, in VASP, 3 runs (1 to 3 atoms): 26 to 745 s each on 16 vCPUs (AMD EPYC, Intel Xeon).", "PBEsol relaxation of a slab, in VASP, 8 runs (33 to 61 atoms): 448 to 4,768 s each on 32 vCPUs (AMD EPYC, Intel Xeon).", "r²SCAN+rVV10 single point of a slab, in VASP, 9 runs (33 to 61 atoms): 364 to 8,901 s each on 32 vCPUs (AMD EPYC, Intel Xeon).", "PBEsol relaxation of a slab, in VASP, 7 runs (12 to 30 atoms): 307 to 1,913 s each on 16 vCPUs (AMD EPYC, Intel Xeon).", "r²SCAN+rVV10 single point of a slab, in VASP, 7 runs (12 to 30 atoms): 735 to 4,265 s each on 16 vCPUs (AMD EPYC, Intel Xeon).", "PBEsol single point of a slab, in VASP, 11 runs (33 to 61 atoms): 776 to 2,426 s each on 32 vCPUs (AMD EPYC).", "PBEsol single point of a slab, in VASP, 7 runs (12 to 30 atoms): 276 to 1,912 s each on 16 vCPUs (AMD EPYC).", "RPBE single point of a slab, in VASP, 5 runs (33 to 61 atoms): 875 to 2,011 s each on 32 vCPUs (AMD EPYC, Intel Xeon).", "RPBE single point of a slab, in VASP, 7 runs (12 to 30 atoms): 281 to 1,930 s each on 16 vCPUs (AMD EPYC).", "LDA single point of a slab, in VASP, 5 runs (33 to 61 atoms): 1,580 to 2,126 s each on 32 vCPUs (AMD EPYC, Intel Xeon).", "LDA single point of a slab, in VASP, 7 runs (12 to 30 atoms): 268 to 1,947 s each on 16 vCPUs (AMD EPYC)."]}